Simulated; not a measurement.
{"formula": "La4PdIn3", "space_group": "P4/mmm", "property": "electric field gradients and quadrupole couplings", "method": {"name": "r²SCAN", "program": "our DFT code", "known_error": "In our tests on 74 crystals, 83 quadrupole couplings of various elements lay typically 10% from the measured ones, and within 25% four times in five, though small ones can be far off."}, "notes": ["The gradients are for atoms at rest. Vzz is the tensor's principal value of largest size. A coupling is the size of eQVzz/h, for the isotope's tabulated quadrupole moment Q (Stone, IAEA, INDC(NDS)-0833, 2021). A site's number counts its element's sites in the structure's order.", "Spin–orbit coupling is left out, which can move the gradients at and beside In. In our tests it moved some heavy elements' by next to nothing, and Bi's in Bi₂Se₃ by over half.", "The gradient at Pd is what is left of large parts that cancel. In our repeats of gradients over 0.3 × 10²¹ V/m² that passed our other checks, our DFT code's and VASP's sizes differed by over a quarter at 3 of 36 sites of Pd and 12 of 55 of Pt."], "caution": "Some of these results are doubtful; see the notes after them.", "structure": {"cell": {"a": 3.699, "c": 17.102}, "sites": [["La", "2g", 0, 0, 0.1044], ["La", "2g", 0, 0, 0.3682], ["Pd", "1c", 0.5, 0.5, 0], ["In", "1d", 0.5, 0.5, 0.5], ["In", "2h", 0.5, 0.5, 0.2373]], "relaxed_in": "r²SCAN", "starting_structure": "a calculated one from the Alexandria database"}, "values": {"sites": {"La1": {"Vzz_1e21_V_per_m2": -0.73, "asymmetry": 0.0, "isotope": "139La", "quadrupole_coupling_size_MHz": 3.65, "highest_NQR_line_MHz": 0.782}, "La2": {"Vzz_1e21_V_per_m2": -5.26, "asymmetry": 0.0, "isotope": "139La", "quadrupole_coupling_size_MHz": 26.2, "highest_NQR_line_MHz": 5.62}, "Pd": {"Vzz_1e21_V_per_m2": 1.1, "asymmetry": 0.0, "isotope": "105Pd", "quadrupole_coupling_size_MHz": 17.6, "highest_NQR_line_MHz": 5.28}, "In1": {"Vzz_1e21_V_per_m2": -10.8, "asymmetry": 0.0, "Vzz_axis": "along c", "isotope": "115In", "quadrupole_coupling_size_MHz": 201, "highest_NQR_line_MHz": 33.5}, "In2": {"Vzz_1e21_V_per_m2": -11.3, "asymmetry": 0.0, "Vzz_axis": "along c", "isotope": "115In", "quadrupole_coupling_size_MHz": 211, "highest_NQR_line_MHz": 35.2}}}, "ground_state": {"method": "r²SCAN", "program": "our DFT code", "energy_above_hull_meV_per_atom": 54, "magnetic_order": "none"}, "notes_on_the_results": {"notes": ["By Löwdin's projections, In1's p orbital along the axis of Vzz holds 0.81 electrons, and the two across it 0.68 each on average; In2's p orbital along the axis of Vzz holds 0.83 electrons, and the two across it 0.68 each on average. These counts move charge from anions to cations, so they compare only between sites with like neighbours, and to about 0.03 electron. In our tests an imbalance of under 0.2 electron followed the gradient poorly.", "At La1, La2 and Pd, a coarser mesh of k-points may change the gradient by up to a quarter, or by 0.04 × 10²¹ V/m² where it is small."]}, "run_times": {"this_property": ["Our DFT code, r²SCAN single point with electric field gradients (8 atoms, 1,734 k-points): 15 s on 16 vCPUs (AMD EPYC).", "Our DFT code, r²SCAN single point with electric field gradients (8 atoms, 864 k-points): 23 s on 4 vCPUs (AMD EPYC).", "Our DFT code, r²SCAN single point (8 atoms, 507 k-points): 32 s on 4 vCPUs (AMD EPYC).", "Together these used 7.7 vCPU-minutes."]}}